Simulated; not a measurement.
{"formula": "Cu2GaAlO4", "space_group": "P-3m1", "property": "point defect", "of": {"defect": "Ga on Cu's site"}, "method": {"name": "r²SCAN supercell at one k-point, searched from several starting structures in PBEsol, relaxed in VASP, given its energies by single points in our DFT code, corrected for its size, and set against HSE06's band edges", "program": "VASP 6.6.1 for the supercells' structures, with our DFT code for their energies, our DFT code for the band edges and the permittivity, and pydefect 0.10.1 for the correction", "known_error": "This sort of defect wasn't checked systematically, but donors' levels deeper than 0.1 eV were 0.4 eV from measured ones on average, and anion vacancies' 0.6 eV; formation energies were 0.5 eV off for Schottky and Frenkel pairs, nearly all in halides, and a like calculation of neutral oxygen vacancies was 0.8 eV off. All those tests but the oxygen vacancies' had VASP's energies for the supercells, and not our DFT code's. The cells weren't relaxed again in our DFT code, which would usually change the energies only slightly. A capture's relaxation and emission peak are more sensitive to that."}, "notes": ["Charges from +2 to 0 were calculated, in a supercell of 96 atoms whose images lie 10.1 Å apart. There, at one mean-value k-point, away from Γ, VASP relaxed eight defect structures with PBEsol, and then, with r²SCAN, the best at each charge that the defect held. A relaxation stops, often at its first step in the second functional, once it is predicted to gain under 4 meV more in the first or 8 meV in the second, and that gain is counted. One that runs out of steps may have up to 50 meV left. The size correction (after Kumagai and Oba) uses a static permittivity of 6.8 to 10.7 by axis.", "O₂ is taken as no richer than at 1000 K and 1 bar, and all else is at 0 K.", "The remaining notes are on the crystal's structure and ground state.", "r²SCAN binds monovalent Cu in oxides too weakly against divalent Cu and the metal, by about 0.1 eV for each Cu atom in our test against measurement. So it makes Cu₂O unstable against CuO and Cu, though the real one is stable.", "r²SCAN puts Cu's and Ag's filled d levels too high, so such a compound's gap is typically 0.8 to 1.5 eV too narrow, and can close."], "caution": "Some of these results are doubtful; see the notes after them.", "structure": {"cell": {"a": 2.905, "c": 11.375}, "sites": [["Cu", "2d", "1/3", "2/3", 0.2534], ["Ga", "1a", 0, 0, 0], ["Al", "1b", 0, 0, 0.5], ["O", "2d", "1/3", "2/3", 0.0905], ["O", "2d", "1/3", "2/3", 0.4167]], "relaxed_in": "r²SCAN", "starting_structure": "a calculated one from the Open Quantum Materials Database"}, "values": {"host_band_gap_eV": 2.89, "stable_charges": [2, 1, 0], "further_charges_may_be_stable": true, "transition_levels": [{"charges": "+2/+1", "above_valence_band_eV": 0.69, "below_conduction_band_eV": 2.2}, {"charges": "+1/0", "above_valence_band_eV": 1.35, "below_conduction_band_eV": 1.53}], "formation_energy_with_fermi_level_at_valence_band_top_eV": {"+2": 1.24, "+1": 1.93, "0": 3.29}, "formation_energy_with_fermi_level_in_mid_gap_eV": 3.29, "growth_for_these_energies": {"favours_the_defect": "most", "chemical_potentials_from_elements_at_0_K_eV": {"Ga": -2.76, "Cu": 0.0}, "in_equilibrium_with": ["the phases into which the crystal would decompose, in its place", "elemental Cu", "solid CuGaO₂ from the Materials Project", "solid Ga₂O₃ from the Materials Project"]}, "opposite_growth": {"chemical_potentials_from_elements_at_0_K_eV": {"Ga": -2.95, "Cu": 0.0}, "in_equilibrium_with": ["the phases into which the crystal would decompose, in its place", "solid CuGaO₂ from the Materials Project", "solid CuO from the Materials Project"], "adds_to_formation_energy_eV": 0.2}, "unpaired_electrons": {"+2": 0, "+1": 1, "0": 0}, "capture_of_a_carrier": {"charge_before": 1, "captures": "electron", "zero_phonon_line_eV": 1.53, "relaxation_energy_eV": 0.37, "mean_phonon_energy_meV": 74, "huang_rhys_factor": null, "classical_barrier_to_nonradiative_capture_eV": null, "emission_peak_if_radiative_eV": 1.16, "emission_width_at_300_K_eV": 0.41}}, "ground_state": {"method": "r²SCAN", "program": "our DFT code", "energy_above_hull_meV_per_atom": 10, "magnetic_order": "none"}, "notes_on_the_results": {"notes": ["Aligned by the mean electrostatic potential, HSE06's valence-band top lies 0.84 eV below r²SCAN's, and its conduction-band bottom 0.31 eV above r²SCAN's, whose gap is 1.74 eV with the supercell's settings. Unless it is said below, a deep level stays put while those edges move, so its depth changes by that edge's shift.", "The formation energies and levels are from single points in our DFT code with r²SCAN, at the same k-point, on the structures that VASP relaxed: the perfect cell's and the defect's at charges of +2, +1 and 0. The elements' energies are our DFT code's too, as the chemical potentials are. The structures, the spins, the orbitals that decide which states count and the relaxation that follows a capture are VASP's. So are r²SCAN's own gap and band edges above.", "At a charge of +2, it has 2 O at 1.86 Å, where Cu had 2 O at 1.86 Å, and lies 0.6 Å off the site. At a charge of +1, with one unpaired electron and 53% of the atoms' spin on two Cu and one Ga, it has 2 O at 1.93 Å, where Cu had 2 O at 1.86 Å, and lies 0.6 Å off the site. At a charge of 0, it has 2 O at 2.04 Å and 1 Cu at 2.46 Å, where Cu had 2 O at 1.86 Å, and lies 0.5 Å off the site.", "These energies put the crystal 10 meV per atom above its competing phases of other formulas, which is within the functional's error, so it is taken as level with them, which narrows the chemical potentials' range or fixes them.", "At a charge of +1 the defect can capture an electron from the conduction-band bottom, which frees 1.53 eV. The atoms then move, by 1.4 amu^½ Å in mass-weighted distance, and give 0.37 eV to phonons, so the emission peaks at 1.16 eV. Of that relaxation, 0.14 eV is the correction for the cell's size, mostly for the ions' polarisation beyond it. The motion and its forces are only those within the cell. By the forces that set off that motion, the phonons' mean energy is 74 meV. That makes the band 0.39 eV wide at half its height in the cold, and 0.41 eV at 300 K. The classical barrier to capture and the Huang–Rhys factor are too sensitive to the small forces that were left on the initial structure to be given. Any error in HSE06's gap passes into these energies. Stiff modes rule the phonons' mean energy, so a Huang–Rhys factor made from it would be a lower bound. In our tests in GaN, this method's emission peaks were 0.15 to 0.9 eV too low.", "No run was made at a negative charge, since the search stops where PBEsol shows no level of the defect's own for more electrons, so such a state isn't ruled out.", "The level (+2/+1) lies inside r²SCAN's own valence band, and would leave the gap if it moved with that edge to HSE06's. Only the nearest neighbours are listed, so longer bonds may be left out. HSE06 often makes so wide a gap too narrow, by a few tenths of an eV or, in the widest, by over 2 eV, so levels may lie further from one edge or both than is given, and one just inside the true gap may be missed. The edges' error also passes into the formation energies of charged states, and of those with a shallow or localised carrier."]}, "run_times": {"this_property": ["Our DFT code, r²SCAN single point (8 atoms, 128 k-points): 5 s on 4 vCPUs (AMD EPYC).", "Our DFT code, HSE06 single point with band energies (8 atoms, 128 k-points, bands at 3 k-points): 24 s on 16 vCPUs (AMD EPYC).", "Our DFT code, r²SCAN single point with band energies (8 atoms, 300 k-points, bands at 4 k-points): 7 s on 4 vCPUs (AMD EPYC).", "Our DFT code, r²SCAN DFPT Γ-point phonons, permittivity and Born charges with their ground state (8 atoms, 225 k-points, further k-points of its own for the field's response): 20 s on 16 vCPUs (AMD EPYC).", "pydefect, finite-size charge corrections, 7 runs: 2 to 3 s each on 4 vCPUs (AMD EPYC), summing to 20 s.", "Our DFT code, r²SCAN single point, 4 runs (96 atoms, 1 k-point): from 50 s (charged cell) to 85 s (spin-polarised, charged cell) on 4 vCPUs (Intel Xeon), summing to 4.0 min.", "Its runs, timed or not, include those on the perfect crystal, and any on an element, but not those behind its hull of competing phases."]}}